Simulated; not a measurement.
{"formula": "Ag5Te4", "space_group": "I4/m", "property": "Bader charges", "method": {"name": "r²SCAN, with Bader's analysis of the density", "program": "our DFT code", "known_error": "In our tests on over 100 crystals, our DFT code's and VASP's mean charges of an element differed by 0.01 e in the median, and by about 0.3 e at most, in perchlorates, where our DFT code's match a calculation with all the electrons."}, "notes": ["Sites are numbered by element in the order of the structure's list, and are given only where an element's atoms differ by 0.05 e or more.", "A Bader charge is not an oxidation state: in a salt it's usually smaller, and in an alloy it also counts how the atoms share the space.", "Our own script averages the atoms' charges, and gives any maximum of the density on a bond between two like atoms of a non-metal or metalloid to those atoms.", "Electrons between the atoms, as in an electride, count as an atom's unless the density has a maximum there.", "The values leave out spin–orbit coupling."], "values": {"mean_charges_e": {"Ag": 0.17, "Te": -0.21}, "charges_of_unlike_sites_e": {"Ag1": 0.12, "Ag2": 0.18}, "mean_basin_volumes_Å3": {"Ag": 18.5, "Te": 32.4}}, "structure": {"cell": {"a": 10.123, "c": 4.33}, "sites": [["Ag", "2a", 0, 0, 0], ["Ag", "8h", 0.3255, 0.3798, 0], ["Te", "8h", 0.0571, 0.2786, 0]], "relaxed_in": "r²SCAN", "starting_structure": "a calculated one from the Alexandria database"}, "ground_state": {"method": "r²SCAN", "program": "our DFT code", "energy_above_hull_meV_per_atom": 77, "magnetic_order": "none"}, "run_times": {"this_property": ["Our DFT code, r²SCAN single point with Bader charges (9 atoms, 375 k-points): 52 s on 4 vCPUs (Intel Xeon)."]}}